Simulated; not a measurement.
{"formula": "LiCm(CO3)2", "space_group": "C2/c", "property": "refractive index and optical absorption", "method": {"name": "r²SCAN by independent particles, moved to HSE06's gap, without excitons, local fields, phonons or spin–orbit coupling", "program": "dft", "known_error": "We have no test on magnets, and in our tests on 54 other crystals with direct gaps over 1.2 eV, it missed the refractive index measured below the gap by 3% on average."}, "notes": ["Spin–orbit coupling, which is left out, narrows the band gap by an estimated 0.33 eV, and may move the onsets by as much.", "The onsets share the error of HSE06's gap. We have no test on such magnets, and in our tests on four magnetic dioxides of actinides HSE06 missed the measured gap by 0.3 eV on average.", "Coordinates of k are in the reciprocal axes of the conventional cell.", "The remaining notes are on the crystal's structure and ground state.", "Nearly all the compounds of Cm from which the hull is built are copies of like elements' compounds, so a missing competing phase is likelier than usual.", "The gap in r²SCAN is typically 20 to 30% too narrow, by our tests.", "With spin–orbit coupling a gap in r²SCAN is usually too narrow, so it needn't be nearer the real one than the gap without.", "r²SCAN can choose the wrong magnetic order, or give one to a crystal that really has none."], "caution": "The crystal's structure or ground state is in some doubt; see the notes after the results.", "structure": {"cell": {"a": 9.976, "b": 7.76, "c": 6.783, "beta": 124.57}, "sites": [["Li", "4e", 0, 0.2455, 0.25], ["Cm", "4e", 0, 0.8042, 0.25], ["C", "8f", 0.2304, 0.4459, 0.6292], ["O", "8f", 0.1201, 0.3326, 0.5598], ["O", "8f", 0.1204, 0.0814, 0.1924], ["O", "8f", 0.2017, 0.4092, 0.022]], "relaxed_in": "r²SCAN", "starting_structure": "a guess, made by putting other elements into another crystal's structure, with its cell estimated from like compounds, by learned potentials and a fit to DFT's volumes"}, "values": {"refractive_index_at_long_wavelengths": 1.73, "electronic_permittivity": 2.99, "refractive_index_at_589_nm": 1.74, "refractive_index_at_589_nm_by_polarisation": {"at 8° from c": 1.65, "along b": 1.78, "nearly perpendicular to the bc plane": 1.8}, "birefringence_at_long_wavelengths": 0.143, "birefringence_at_589_nm": 0.148, "abbe_number": 66, "onset_of_direct_absorption_at_1_per_μm_eV": 6.8, "onset_above_band_gap_eV": 0.59, "onset_of_direct_absorption_at_10_per_μm_eV": 7.14, "direct_absorption_at_589_nm_per_μm": 0, "efficiency_of_an_ideal_solar_cell_0.5_μm_thick_by_direct_absorption_percent": 0.0}, "ground_state": {"method": "r²SCAN", "program": "dft", "energy_above_hull_meV_per_atom": 0, "magnetic_order": "ferromagnetic", "kind_of_order_is_decided_in_this_method": false}, "notes_on_the_results": {"notes": ["Every transition is moved up by 2.04 eV, which makes the least direct gap 6.70 eV, as in HSE06. The band gap in HSE06 is 6.21 eV, and without a phonon or the flip of a spin nothing is absorbed between the two.", "The transition across r²SCAN's least direct gap, at the zone-boundary point k = (1, 0, 0), is forbidden or nearly so: its Kane energy 2|p|²/m is under 0.01 eV. The first transition at that point whose mean Kane energy is 1 eV or more lies 2.13 eV higher.", "The polarisations' onsets lie close together: their spread, from where one reaches 1 per μm to where all do, is 0.06 eV.", "Up to 14 eV, the mean ε₂, smoothed by 0.1 eV, has a peak of 4.9 at 10.0 eV.", "In a magnet one shift for all transitions is crude, and those within an ion's own shell, which colour many such crystals, are missing. Local fields, which are strong in a molecule or a molecular ion, would lower the index most along its bonds, and can halve the birefringence, though they hardly changed a carbonate's. If p, d or f levels of Cm form a band edge, spin–orbit coupling mixes them, which can brighten a weak or forbidden transition, though not one that parity forbids. r²SCAN misplaces the f levels of Cm, so the transitions from or to them are unreliable.", "The remaining notes are on the crystal's structure and ground state.", "The magnetic order is undecided, since the lowest states are too close to rank with confidence.", "The gap depends on the order: in r²SCAN and on the same k-points, another state, with opposed spins and no net moment, has a gap that is 0.21 eV wider."]}, "run_times": {"this_property": ["HSE06 single point with band energies (20 atoms, 3×3×3 k-mesh, bands at 5 k-points, spin-polarised): 97 s on 16 vCPUs (Intel Xeon).", "r²SCAN single point with independent-particle optics, 2 runs (20 atoms, 192 k-points, spin-polarised): 24 s (1 k-point for the optics, 59 empty bands) and 10 min (76 empty bands, k·p interpolation between the k-points) on 16 vCPUs.", "Together these used 3.2 vCPU-hours."]}}